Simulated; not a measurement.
{"formula": "BiInS3", "space_group": "P2_1/m", "property": "point defect", "of": {"defect": "S on In's site"}, "method": {"name": "DD-RSH-CAM supercell at one k-point, with the atoms held where r²SCAN+rVV10 left them after a search in PBEsol, and corrected for its size", "program": "VASP 6.6.1, with our DFT code for the band gap and the permittivities, and pydefect 0.10.1 for the correction", "known_error": "This sort of defect wasn't checked systematically, but donors' levels deeper than 0.1 eV were 0.4 eV from measured ones on average, and anion vacancies' 0.2 eV."}, "notes": ["Charges from +3 to −1 were calculated, in a supercell of 50 atoms whose images lie 10.2 Å apart. There, at one mean-value k-point, away from Γ, VASP relaxed 18 defect structures with PBEsol, and then, with r²SCAN+rVV10, the best at each charge that the defect held. A relaxation stops, often at its first step in the second functional, once it is predicted to gain under 4 meV more in the first or 8 meV in the second, and that gain is counted. One that runs out of steps may have up to 50 meV left. The size correction (after Kumagai and Oba) uses a static permittivity of 14 to 48 by axis.", "Only the nearest neighbours are listed, so longer bonds may be left out.", "The remaining notes are on the crystal's structure and ground state.", "Without spin–orbit coupling, the gap in r²SCAN+rVV10 of a compound of Pb, Bi or Po can be far wider than the real one, as it is in PbTe and Bi₂Te₃.", "With spin–orbit coupling a gap in r²SCAN+rVV10 is usually too narrow, so it needn't be nearer the real one than the gap without."], "caution": "Some of these results are doubtful; see the notes after them.", "values": {"host_band_gap_eV": 2.08, "stable_charges": [1, 0, -1], "transition_levels": [{"charges": "+1/0", "above_valence_band_eV": 1.03, "below_conduction_band_eV": 1.05}, {"charges": "0/-1", "above_valence_band_eV": 1.14, "below_conduction_band_eV": 0.94}]}, "structure": {"cell": {"a": 6.535, "b": 3.887, "c": 9.791, "beta": 92.66}, "sites": [["Bi", "2e", 0.1092, 0.25, 0.3512], ["In", "2e", 0.7436, 0.25, 0.9946], ["S", "2e", 0.0713, 0.25, 0.851], ["S", "2e", 0.4269, 0.25, 0.1474], ["S", "2e", 0.748, 0.25, 0.4799]], "relaxed_in": "r²SCAN+rVV10", "starting_structure": "a calculated one from the Materials Project"}, "ground_state": {"method": "r²SCAN+rVV10", "program": "our DFT code", "energy_above_hull_meV_per_atom": 29, "magnetic_order": "none"}, "notes_on_the_results": {"notes": ["VASP then ran DD-RSH-CAM on three of the defect's structures and on the perfect cell, with the atoms held. Those are the states that were stable in r²SCAN or might become so, and the hybrid hasn't tested any other charge. The valence-band top is the perfect cell's highest level, moved by r²SCAN's step from its k-point to the true top, and the gap of 2.1 eV is DD-RSH-CAM's by our DFT code. These values leave out spin–orbit coupling, which narrows the ground state's gap by 0.50 eV. DD-RSH-CAM's share of exact exchange falls from 100% at short range to 11% at long range, which is the inverse of the crystal's electronic permittivity, and is half way between at 0.4 Å.", "As the Fermi level rises through the gap, the defect's charge goes from +1 to 0, then −1. (+1/0) lies 1.03 eV above the valence-band top and 1.05 eV below the conduction-band bottom. (0/−1) lies 1.14 eV above the valence-band top and 0.94 eV below the conduction-band bottom.", "Counting from the valence-band top, the study from r²SCAN+rVV10's energies, in HSE06's gap of 2.0 eV, has (+1/0) at 0.79 eV; (0/−1) at 1.05 eV. That puts (+1/0) 1.18 eV and (0/−1) 0.91 eV below HSE06's conduction-band bottom.", "At a charge of +1, it has 3 S at 2.11 to 2.18 Å, where In had 6 S at 2.61 to 2.71 Å (of which 3 S are now 2.95 to 3.10 Å away), and lies 0.4 Å off the site. At a charge of 0, with one unpaired electron and 65% of the atoms' spin on two S, it has 2 S at 2.07 Å, where In had 6 S at 2.61 to 2.71 Å (of which 4 S are now 2.92 to 3.17 Å away), and lies 0.5 Å off the site. At a charge of −1, it has 2 S at 2.10 Å, where In had 6 S at 2.61 to 2.71 Å (of which 4 S are now 3.03 to 3.36 Å away), and lies 0.5 Å off the site.", "At a charge of +1, DD-RSH-CAM leaves a force of 0.9 eV/Å, net of any in the perfect cell, on an atom, so that state might gain up to some tenths of an eV by relaxing.", "The charge 0 is stable by only 0.05 eV, which is within this method's error, so it may not be stable at all.", "The remaining notes are on the crystal's structure and ground state.", "The crystal lies 29 meV per atom above another structure of this formula, one built by analogy with a form of InSbS₃, in space group Pnma."]}, "run_times": {"this_property": ["Our DFT code, r²SCAN DFPT permittivity and Born charges with their ground state (10 atoms, 60 k-points, further k-points of its own for the field's response): 39 s on 16 vCPUs (AMD EPYC).", "Our DFT code, RPA@r²SCAN dielectric matrix at one q-point with its ground state (10 atoms, 2 k-points, 1,036 empty bands, 150 eV screening cutoff): 19 s on 16 vCPUs (AMD EPYC).", "Our DFT code, DD-RSH-CAM single point (10 atoms, 36 k-points): 67 s on 16 vCPUs (AMD EPYC).", "Our DFT code, DD-RSH-CAM's screened stand-in single point with band energies (10 atoms, 36 k-points, bands at 5 k-points): 90 s on 16 vCPUs (AMD EPYC).", "Our DFT code, r²SCAN single point, 2 runs (10 atoms): 7 s (36 k-points) and 39 s (150 k-points) on 4 vCPUs.", "Our DFT code, r²SCAN single point with band energies (10 atoms, 36 k-points, bands at 102 k-points): 7 s on 16 vCPUs (Intel Xeon).", "Our DFT code, r²SCAN single point with band energies, 4 runs (10 atoms): from 8 s (72 k-points, bands at 4 k-points) to 15 s (36 k-points, bands at 46 k-points) on 4 vCPUs (Intel Xeon), summing to 48 s.", "Our DFT code, HSE06 single point with band energies (10 atoms, 36 k-points, bands at 5 k-points): 73 s on 16 vCPUs (AMD EPYC).", "Our DFT code, r²SCAN DFPT Γ-point phonons, permittivity and Born charges with their ground state (10 atoms, 60 k-points, further k-points of its own for the field's response): 84 s on 4 vCPUs (AMD EPYC 9R45).", "pydefect, finite-size charge corrections, 19 runs: 2 to 3 s each on 4 vCPUs, summing to 42 s.", "Its runs, timed or not, include those on the perfect crystal, and the semilocal search for the defect's structures."]}}